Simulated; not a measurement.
{"formula": "BaAg2GeSe3S", "space_group": "P1", "property": "large polarons", "method": {"name": "r²SCAN+rVV10, by Fröhlich's model and Feynman's solution of it, from the band masses, the Born charges and the vibrations at Γ, with the response to a field in r²SCAN", "program": "dft", "known_error": "In our tests on six simple semiconductors and halides, the electrons' coupling lay within 20% of the value that follows from measurements in five (listed by Devreese, arXiv:cond-mat/0004497) and was half of it in CuCl (whose measured phonon we took from memory), and holes, edges of d or f bands and compounds of Pb, Bi or Po weren't tested."}, "notes": ["Spin–orbit coupling is left out. Where an edge is made of the levels of Se, other than s levels, it can change that carrier's mass severalfold, and the other values change with the mass.", "Masses are in electron masses, at the polar phonons' energy from each band edge, and α is the Fröhlich coupling. The model leaves out short-range forces, which can trap a carrier whatever its α.", "Here k is in the reciprocal vectors of the cell that is given.", "The remaining notes are on the crystal's structure and ground state.", "r²SCAN+rVV10 puts Cu's and Ag's filled d levels too high, so such a compound's gap is typically 0.6 to 1.1 eV too narrow, and can close."], "caution": "Some of these results are doubtful; see the notes after them.", "values": {"electron_frohlich_coupling": null, "electron_polaron_binding_meV": null, "electron_polaron_mass_m_e": null, "hole_frohlich_coupling": 1.16, "hole_polaron_binding_meV": 21, "hole_polaron_mass_m_e": 0.48, "mean_longitudinal_polar_phonon_meV": 18}, "structure": {"cell": {"a": 6.412, "b": 6.456, "c": 6.472, "alpha": 112.32, "beta": 114.46, "gamma": 101.35}, "sites": [["Ag", "1a", 0, 0, 0], ["Ag", "1a", 0.3587, 0.3601, 0.9683], ["Ba", "1a", 0.1812, 0.6716, 0.4926], ["Ge", "1a", 0.6652, 0.178, 0.4909], ["Se", "1a", 0.0225, 0.5324, 0.8766], ["Se", "1a", 0.6435, 0.1465, 0.1062], ["Se", "1a", 0.7098, 0.8253, 0.4944], ["S", "1a", 0.3199, 0.1973, 0.4829]], "relaxed_in": "r²SCAN+rVV10", "starting_structure": "a calculated one from the Open Quantum Materials Database"}, "ground_state": {"method": "r²SCAN+rVV10", "program": "dft", "energy_above_hull_meV_per_atom": 3, "magnetic_order": "none"}, "notes_on_the_results": {"notes": ["ε∞ is 6.82 and ε₀ is 12.1, and 1/ε∞ − 1/ε₀, as a mean over directions, is 0.0636. The longitudinal polar modes that screen most lie between 9 and 36 meV. One mean stands for them only roughly.", "Electrons, at the zone-boundary point k = (0.5, 0.5, −0.5): the conductivity mass is 0.44, and α uses ⟨√m⟩² = 0.45. Summed over the polar modes, α is 1.23, and with a mean phonon of 18 meV the length √(ħ/2mω) is 21.9 Å. The polaron is bound by 22.2 meV, and its mass is 0.56. None of these numbers for the electrons counts as a value, since in r²SCAN+rVV10 another valley at Γ, or a flat stretch of the band, lies within 0.05 eV of their edge, and the model leaves that out.", "Holes, at the zone-boundary point k = (0.5, 0.5, −0.5): the conductivity mass is 0.39, and α uses ⟨√m⟩² = 0.40. Summed over the polar modes, α is 1.16, and with a mean phonon of 18 meV the length √(ħ/2mω) is 23.2 Å. The polaron is bound by 21.0 meV, and its mass is 0.48.", "With so narrow a calculated gap, ε∞ and a light band's mass can be far off, and the polarons' values with them."]}, "run_times": {"this_property": ["r²SCAN+rVV10 finite-difference Γ-point phonons with their ground state (8 atoms, 6×6×6 k-mesh): 5.7 min on 16 vCPUs (AMD EPYC).", "r²SCAN DFPT permittivity and Born charges with their ground state (8 atoms, 6×6×6 k-mesh, further k-points of its own for the field's response): 3.8 min on 16 vCPUs (AMD EPYC).", "r²SCAN+rVV10 single point with band energies, 4 runs (8 atoms, 5×5×5 k-mesh): from 7 s (bands at 7 k-points) to 14 s (bands at 189 k-points) on 16 vCPUs (AMD EPYC), summing to 40 s.", "Together these used 2.7 vCPU-hours."]}}